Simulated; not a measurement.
{"formula": "Ti2Ni2Sn", "space_group": "P4_2/mnm", "property": "phonon spectrum", "method": {"name": "harmonic phonons by finite displacements in r²SCAN", "program": "The DFT code for the forces and phonopy 4.13 for the interpolation, with our own scripts for the force constants and sums", "known_error": "In our tests on crystals that r²SCAN makes metals without moments, the entropy at 298 K was typically 2% from the measured one and at worst 13% too low (13 crystals), the highest optical frequency at Γ, without any longitudinal shift, typically 4% and at worst 14% (14), and the zone's boundary wasn't tested."}, "notes": ["The force constants are from frozen waves at 6 distinct wavevectors, on a superlattice that is at least 12 Å across.", "The electrons are smeared by 0.15 eV, which weakens any anomaly that comes from the Fermi surface.", "The sums over the modes are given whether or not the crystal survives to each temperature, and leave out anharmonicity, thermal expansion and the electrons' part.", "The k-points can move a metal's low modes far: in our tests a denser mesh raised one by half in one metal, and made a large imaginary one real in another.", "An instability that the Fermi surface causes between the calculated wavevectors could be missed, as could a weak one to a uniform strain.", "The Debye temperature is that of a Debye spectrum with the same mean frequency, and can lie far from the usual one, which rests on the sound waves.", "The dispersion's lines are in the reciprocal axes of the conventional cell, and run from Γ up to the wave that doubles the primitive cell. A point with * is interpolated, which is least sure for the lowest branches, and can make a real mode imaginary.", "The values leave out spin–orbit coupling."], "caution": "The crystal's structure or ground state is in some doubt; see the notes after the results.", "values": {"has_imaginary_modes": false, "highest_frequency_cm-1": 281, "optical_frequencies_at_gamma_cm-1": [101, 111, 114, 117, 117, 121, 121, 125, 125, 131, 136, 136, 143, 146, 146, 149, 149, 154, 157, 165, 165, 170, 170, 170, 174, 174, 178, 178, 186, 193, 194, 194, 196, 203, 203, 203, 207, 207, 215, 215, 225, 226, 235, 235, 240, 247, 251, 251, 252, 259, 259, 261, 264, 264, 265, 271, 281], "frequencies_at_zone_boundary_cm-1": {"X": [72, 72, 75, 75, 111, 111, 121, 121, 123, 123, 127, 127, 132, 132, 132, 132, 141, 141, 156, 156, 158, 158, 165, 165, 168, 168, 172, 172, 174, 174, 184, 184, 186, 186, 189, 189, 192, 192, 199, 199, 214, 214, 232, 232, 237, 237, 240, 240, 247, 247, 249, 249, 260, 260, 263, 263, 269, 269, 272, 272], "Z": [77, 77, 78, 78, 114, 114, 119, 119, 120, 120, 124, 124, 138, 138, 146, 146, 147, 147, 165, 165, 167, 167, 169, 169, 173, 173, 182, 182, 189, 189, 191, 191, 194, 194, 201, 201, 202, 202, 208, 208, 209, 209, 215, 215, 241, 241, 242, 242, 244, 244, 246, 246, 249, 249, 258, 258, 264, 264, 274, 274], "M": [88, 88, 94, 94, 105, 105, 107, 107, 120, 120, 125, 125, 128, 128, 131, 131, 146, 146, 164, 164, 166, 166, 170, 170, 170, 170, 176, 176, 181, 181, 184, 184, 184, 184, 185, 185, 189, 189, 206, 206, 211, 211, 216, 216, 239, 239, 242, 242, 247, 247, 249, 249, 250, 250, 251, 251, 279, 279, 281, 281], "R": [94, 94, 96, 96, 99, 99, 108, 108, 127, 127, 132, 132, 137, 137, 140, 140, 154, 154, 162, 162, 169, 169, 170, 170, 177, 177, 178, 178, 182, 182, 184, 184, 191, 191, 196, 196, 196, 196, 202, 202, 221, 221, 227, 227, 230, 230, 239, 239, 244, 244, 249, 249, 253, 253, 259, 259, 265, 265, 272, 272], "A": [104, 104, 108, 108, 109, 109, 113, 113, 115, 115, 129, 129, 132, 132, 132, 132, 148, 148, 151, 151, 163, 163, 174, 174, 175, 175, 180, 180, 184, 184, 191, 191, 192, 192, 196, 196, 209, 209, 211, 211, 212, 212, 227, 227, 228, 228, 245, 245, 245, 245, 247, 247, 249, 249, 249, 249, 265, 265, 279, 279]}, "dispersion_cm-1": {"(ζ, 0, 0)": {"ζ = 0": [0, 0, 0, 101, 111, 114, 117, 117, 121, 121, 125, 125, 131, 136, 136, 143, 146, 146, 149, 149, 154, 157, 165, 165, 170, 170, 170, 174, 174, 178, 178, 186, 193, 194, 194, 196, 203, 203, 203, 207, 207, 215, 215, 225, 226, 235, 235, 240, 247, 251, 251, 252, 259, 259, 261, 264, 264, 265, 271, 281], "ζ = 1/4*": [39, 39, 71, 94, 103, 111, 114, 117, 121, 124, 126, 126, 133, 133, 134, 135, 144, 146, 150, 156, 158, 163, 165, 165, 167, 169, 171, 173, 174, 175, 181, 185, 187, 191, 195, 195, 196, 197, 201, 202, 210, 213, 221, 230, 231, 235, 239, 244, 244, 251, 251, 251, 253, 261, 262, 264, 266, 269, 271, 277], "ζ = 1/2": [72, 72, 75, 75, 111, 111, 121, 121, 123, 123, 127, 127, 132, 132, 132, 132, 141, 141, 156, 156, 158, 158, 165, 165, 168, 168, 172, 172, 174, 174, 184, 184, 186, 186, 189, 189, 192, 192, 199, 199, 214, 214, 232, 232, 237, 237, 240, 240, 247, 247, 249, 249, 260, 260, 263, 263, 269, 269, 272, 272]}, "(ζ, ζ, 0)": {"ζ = 0": [0, 0, 0, 101, 111, 114, 117, 117, 121, 121, 125, 125, 131, 136, 136, 143, 146, 146, 149, 149, 154, 157, 165, 165, 170, 170, 170, 174, 174, 178, 178, 186, 193, 194, 194, 196, 203, 203, 203, 207, 207, 215, 215, 225, 226, 235, 235, 240, 247, 251, 251, 252, 259, 259, 261, 264, 264, 265, 271, 281], "ζ = 1/4*": [53, 54, 94, 98, 103, 109, 113, 113, 118, 123, 126, 127, 127, 131, 134, 134, 135, 152, 155, 158, 162, 163, 166, 167, 168, 169, 170, 172, 172, 174, 183, 184, 189, 192, 192, 194, 196, 198, 199, 203, 209, 212, 215, 231, 232, 239, 239, 244, 246, 246, 251, 252, 252, 254, 258, 261, 271, 273, 274, 279], "ζ = 1/2": [88, 88, 94, 94, 105, 105, 107, 107, 120, 120, 125, 125, 128, 128, 131, 131, 146, 146, 164, 164, 166, 166, 170, 170, 170, 170, 176, 176, 181, 181, 184, 184, 184, 184, 185, 185, 189, 189, 206, 206, 211, 211, 216, 216, 239, 239, 242, 242, 247, 247, 249, 249, 250, 250, 251, 251, 279, 279, 281, 281]}, "(0, 0, ζ)": {"ζ = 0": [0, 0, 0, 101, 111, 114, 117, 117, 121, 121, 125, 125, 131, 136, 136, 143, 146, 146, 149, 149, 154, 157, 165, 165, 170, 170, 170, 174, 174, 178, 178, 186, 193, 194, 194, 196, 203, 203, 203, 207, 207, 215, 215, 225, 226, 235, 235, 240, 247, 251, 251, 252, 259, 259, 261, 264, 264, 265, 271, 281], "ζ = 1/4*": [41, 41, 71, 106, 108, 108, 115, 121, 121, 123, 124, 124, 133, 133, 137, 140, 147, 147, 157, 160, 163, 163, 169, 169, 172, 174, 174, 178, 181, 181, 184, 191, 193, 194, 194, 195, 205, 205, 210, 210, 211, 212, 212, 219, 222, 237, 237, 241, 246, 249, 249, 254, 255, 255, 258, 262, 264, 264, 272, 278], "ζ = 1/2": [77, 77, 78, 78, 114, 114, 119, 119, 120, 120, 124, 124, 138, 138, 146, 146, 147, 147, 165, 165, 167, 167, 169, 169, 173, 173, 182, 182, 189, 189, 191, 191, 194, 194, 201, 201, 202, 202, 208, 208, 209, 209, 215, 215, 241, 241, 242, 242, 244, 244, 246, 246, 249, 249, 258, 258, 264, 264, 274, 274]}}, "density_of_states": {"bin_width_cm-1": 20, "percent_of_modes": [0, 0, 1, 2, 4, 8, 12, 7, 15, 15, 8, 7, 14, 8, 0]}, "mean_frequency_cm-1": 183, "mean_frequency_by_element_cm-1": {"Ti": 203, "Ni": 187, "Sn": 137}, "debye_temperature_of_the_mean_frequency_K": 352, "widest_gap_cm-1": 0, "zero_point_energy_meV_per_atom": 34.1, "vibrational_free_energy_meV_per_atom": {"50 K": 34, "100 K": 31, "200 K": 16, "298 K": -11, "600 K": -134, "1000 K": -357}, "vibrational_entropy_J_per_K_mol_atoms": {"50 K": 1.8, "100 K": 8.4, "200 K": 21.2, "298 K": 30.1, "600 K": 46.9, "1000 K": 59.6}, "isochoric_heat_capacity_J_per_K_mol_atoms": {"50 K": 5.0, "100 K": 14.5, "200 K": 21.4, "298 K": 23.3, "600 K": 24.5, "1000 K": 24.8}, "isochoric_specific_heat_at_298_K_J_per_g_K": 0.351, "mean_on_site_force_constant_N_per_m": {"Ti": 123, "Ni": 130, "Sn": 147}, "rms_displacement_along_one_axis_at_298_K_Å": {"Ti": 0.073, "Ni": 0.072, "Sn": 0.069}, "rms_displacement_along_one_axis_at_0_K_Å": {"Ti": 0.044, "Ni": 0.041, "Sn": 0.034}, "rms_displacement_by_axis_at_298_K_Å": {"Ti": {"c": 0.072, "perpendicular to c": 0.074}, "Ni": {"c": 0.077, "perpendicular to c": 0.069}, "Sn": {"c": 0.074, "perpendicular to c": 0.066}}}, "structure": {"cell": {"a": 6.767, "c": 6.413}, "sites": [["Ti", "4f", 0.1453, 0.1453, 0], ["Ti", "4g", 0.3168, 0.6832, 0], ["Ni", "8j", 0.3722, 0.3722, 0.2056], ["Sn", "4d", 0, 0.5, 0.25]], "relaxed_in": "r²SCAN", "starting_structure": "a calculated one from the Materials Cloud three-dimensional crystals database, as copied in the data set Massive Atomic Diversity"}, "ground_state": {"method": "r²SCAN", "program": "dft", "energy_above_hull_meV_per_atom": 13, "magnetic_order": "none"}, "notes_on_the_results": {"notes": ["The zone's boundary is listed only where a wave doubles the cell. The softest mode there has 50% of its kinetic energy on Sn, 28% on Ni and 22% on Ti, and moves the atoms mostly along c. Sn moves furthest.", "The spectrum has no gap wider than 6 cm⁻¹.", "The remaining notes are on the crystal's structure and ground state.", "Learned potentials relaxed some other structures of this formula and put them higher, and DFT didn't calculate them, so one may still be lower."]}, "run_times": {"this_property": ["r²SCAN single point, 43 runs: from 17 s (20 atoms, 288 k-points) to 3.4 min (40 atoms, 144 k-points) on 16 vCPUs (AMD EPYC), summing to 97 min.", "phonopy, phonon spectrum and thermal properties from given force constants (20 atoms): 2 s on 4 vCPUs (AMD EPYC).", "phonopy, phonon density of states from given force constants (20 atoms): 1 s on 4 vCPUs (AMD EPYC).", "phonopy, phonon dispersion from given force constants (20 atoms): 2 s on 4 vCPUs (AMD EPYC).", "Together these used 26 vCPU-hours."]}}